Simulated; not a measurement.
{"film": "amorphous In–Zn oxide (In:Zn = 1:5)", "defect": "one added H", "method": "Plane-wave PAW DFT in VASP 6.6.1, with the potentials In_d, Ga_d_GW, Zn, O and H, at 450 eV, in a periodic amorphous cell of about 72 metal atoms, made self-consistent at the one k-point (¼, ¼, ¼). Each run begins with a rough one in PBEsol, which in a charged cell gives a BRMIX warning, as it starts from neutral atoms. Every run is a single point at a structure that r²SCAN relaxed in our DFT code, in a cell that a learned potential had quenched. A defect's structure is a minimum from a search about one site. It needn't be the lowest there, nor its charge the stable one. The cell has one defect for about 100 O, and a uniform background cancels any charge. Its O are matched to the perfect film's by the least movement, which also names any vacant site, and a distance from the defect is from the nearest of that site and its H. The O K edge is the absorption of X-rays by one O's 1s electron, in the dipole approximation, as the mean of three polarisations. The cell is made self-consistent, without spin, with a whole 1s electron or half of one taken from that O and from the cell, in the meta-GGA r²SCAN or LAK. With that density held, the empty levels are found at four special k-points. A line's energy is its level, plus the cost in total energy of the whole hole in the same functional, plus one constant for each method, which puts crystalline ZnO's highest peak at 537.6 eV, the median of seven published spectra, which span 1.1 eV. Lines are Gaussians, 1 eV wide at half height, and there are no vibrations or excitations of a second electron. Everything is for 528 to 548 eV. The edge is where the cross-section first reaches 0.25 Mb, the mean energy is weighted by it, and a peak is a maximum that stands out by 3% of the highest. An initial-state shift is the depth of r²SCAN's 1s level with no hole, less the mean in the perfect cell. For that, the levels of the half of the atoms that lie furthest from the defect are aligned with the perfect cell's. The O is the hydroxyl's, or at a vacancy the one within 4 Å whose level the vacancy changes most, up or down. It's compared with the O at the same site of the perfect film. A film's spectrum would be the mean over all its O. The initial-state shifts aren't corrected for the charged defect's periodic images or background. In, Ga and Zn count as bonded to O within 2.65, 2.35 and 2.5 Å, and to H within 2.45, 2.2 and 2.25, and H to O within 1.3.", "film's_making": "The film is modelled by 6 cubic, periodic and stoichiometric cells of 150 atoms, with no surface and no hydrogen of their own. A learned potential cooled each from a melt, at 30 K/ps from 1,900 to 700 K, at no pressure. Most compositions were cooled more slowly, but those like this one then tend to crystallise. 2 more of this film's cells were dropped for beginning to crystallise. r²SCAN relaxed the cells to zero pressure, though a cube keeps a shear stress of about 1 GPa, and aged them: it put a vacancy (neutral, and +2) or a proton at each O, or a hydride beside each metal atom, relaxed, undid that and relaxed again, and kept any form that was over 0.04 eV lower with no O–O or metal–metal bond. A wider search can still find lower ones. A sputtered or ALD film isn't made so, and its structure may differ.", "known_errors": "At three sites in r²SCAN with a whole hole, a 3×3×3 mesh in place of the four k-points changed the cross-section by 1% on average, and moved the edge and peaks by at most 0.1 eV, though a faint peak can come or go. No larger cell was tried, and no second code has repeated a spectrum.", "lab_check": "Six measured peaks of crystalline β-Ga₂O₃, In₂O₃ and Mg(OH)₂ were compared with our nearest ones. On the scale that we had fixed beforehand, from the highest peaks of ZnO and MgO, r²SCAN's with a whole hole were 1.0 eV off on average, or 30% of the peaks' spacing, which misses our bar of 15%. That matched different peaks of MgO, so after seeing the spectra we set the scale here on ZnO alone. On it the miss is 0.5 eV (15%) with a whole hole in either functional, which is no fresh test. Half a hole does as well on the oxides, but gives no separate first peak in the hydroxide. The heights weren't checked, and we found no measured spectrum of a film like these or of a defect.", "series": "O K edges: added H atoms in amorphous In–Zn oxide (In:Zn = 1:5)", "cell": {"name": "cell 5, site 104", "atoms_with_no_defect": "In12 Zn60 O78", "side_Å": 12.18, "film's_density_g/cm³": 5.92}, "charge": "+1", "hydrogen_is": "a hydroxyl", "atoms_within_4_Å_of_the_defect_or_described_below,_by_their_numbers_in_this_cell,_xyz_in_Å": "H 150: 0.00 0.00 0.00; O 135: 0.26 -0.96 -0.08; O 72: -1.13 1.28 0.30; Zn 16: -1.66 -1.49 -0.11; Zn 30: 0.65 -1.06 2.03; Zn 37: 0.40 -1.17 -2.25; Zn 28: 0.17 2.40 1.19; O 142: 0.51 1.10 -2.42; O 140: 0.83 0.93 2.41; In 8: -1.53 1.50 -1.74; Zn 67: 2.06 1.55 -1.33; O 104: -2.27 -0.56 -1.72; Zn 55: -2.31 0.66 1.68; O 136: 2.93 0.65 0.17; Zn 54: 2.74 -1.33 -0.15; O 83: 1.25 3.15 -0.37; O 118: -2.77 -1.34 1.48; O 124: 2.33 -1.97 1.70; O 113: 2.39 -1.52 -2.11; O 133: -0.42 -2.58 2.82; Zn 69: 2.82 1.18 2.36; O 111: 0.16 -3.27 -2.22", "O": "atom 135", "is": "a hydroxyl's O", "neighbours_(and_how_many_O_each_metal_has)": "Zn at 1.99 Å (4 O), Zn at 2.15 Å (4 O), Zn at 2.18 Å (5 O); H at 0.997 Å", "from_the_defect_Å": 1.0, "in_the_perfect_film": "Zn at 1.92 Å (4 O), Zn at 2.01 Å (4 O), Zn at 2.03 Å (4 O), Zn at 2.18 Å (5 O)", "moved_from_there_Å": 0.23, "initial-state_shift_in_r²SCAN_eV": 0.77, "of_which_the_change_from_the_perfect_film_eV": 1.18, "absorption_in_the_perfect_film": {"cross-section_in_Mb_at_every_0.5_eV_from_528_eV": {"r²SCAN, whole hole": "0.00 0.00 0.00 0.00 0.01 0.04 0.10 0.24 0.42 0.57 0.73 0.84 0.85 0.90 0.97 0.92 0.83 0.73 0.77 0.85 0.75 0.61 0.50 0.43 0.41 0.39 0.37 0.40 0.48 0.51 0.48 0.43 0.40 0.39 0.45 0.50 0.44 0.40 0.39 0.35 0.31", "r²SCAN, half a hole": "0.00 0.00 0.00 0.01 0.03 0.08 0.17 0.30 0.41 0.55 0.71 0.78 0.83 0.99 1.07 1.06 0.93 0.84 0.97 1.07 1.00 0.81 0.63 0.57 0.52 0.45 0.45 0.55 0.63 0.63 0.57 0.50 0.47 0.50 0.56 0.54 0.49 0.48 0.43 0.38 0.37", "LAK, whole hole": "0.00 0.00 0.00 0.00 0.01 0.05 0.12 0.26 0.44 0.58 0.74 0.84 0.83 0.87 0.94 0.88 0.78 0.69 0.74 0.83 0.72 0.58 0.48 0.41 0.39 0.38 0.36 0.38 0.46 0.49 0.47 0.43 0.40 0.39 0.44 0.48 0.43 0.39 0.38 0.34 0.31"}, "peaks_in_eV_(and_Mb)": {"r²SCAN, whole hole": "535.0 (0.98), 537.5 (0.85), 542.4 (0.51), 545.5 (0.50)", "r²SCAN, half a hole": "535.2 (1.07), 537.5 (1.07), 542.2 (0.64), 545.1 (0.57)", "LAK, whole hole": "535.0 (0.94), 537.5 (0.83), 542.4 (0.49), 545.5 (0.48)"}, "edge_eV": {"r²SCAN, whole hole": 531.53, "r²SCAN, half a hole": 531.32, "LAK, whole hole": 531.46}, "mean_energy_eV": {"r²SCAN, whole hole": 538.55, "r²SCAN, half a hole": 538.72, "LAK, whole hole": 538.52}}, "absorption_with_the_defect": {"cross-section_in_Mb_at_every_0.5_eV_from_528_eV": {"r²SCAN, whole hole": "0.00 0.00 0.00 0.00 0.00 0.00 0.00 0.00 0.01 0.04 0.10 0.22 0.36 0.52 0.74 0.93 1.07 1.32 1.47 1.28 0.99 0.93 1.07 1.19 1.08 0.84 0.64 0.54 0.47 0.40 0.33 0.34 0.37 0.36 0.32 0.29 0.31 0.33 0.35 0.36 0.34", "r²SCAN, half a hole": "0.00 0.00 0.00 0.00 0.00 0.00 0.00 0.01 0.03 0.07 0.14 0.22 0.31 0.45 0.62 0.72 0.89 1.10 1.19 1.14 1.03 1.01 1.11 1.23 1.28 1.21 1.11 0.98 0.85 0.69 0.57 0.54 0.53 0.46 0.39 0.37 0.39 0.41 0.42 0.40 0.40", "LAK, whole hole": "0.00 0.00 0.00 0.00 0.00 0.00 0.00 0.00 0.01 0.03 0.09 0.21 0.34 0.49 0.70 0.92 1.08 1.32 1.48 1.29 0.98 0.87 0.99 1.15 1.09 0.85 0.63 0.51 0.45 0.40 0.34 0.32 0.35 0.36 0.33 0.30 0.30 0.32 0.34 0.35 0.34"}, "peaks_in_eV_(and_Mb)": {"r²SCAN, whole hole": "536.9 (1.47), 539.5 (1.19)", "r²SCAN, half a hole": "537.0 (1.19), 539.9 (1.28)", "LAK, whole hole": "537.0 (1.48), 539.6 (1.16)"}, "edge_eV": {"r²SCAN, whole hole": 533.6, "r²SCAN, half a hole": 533.68, "LAK, whole hole": 533.66}, "mean_energy_eV": {"r²SCAN, whole hole": 539.29, "r²SCAN, half a hole": 539.91, "LAK, whole hole": 539.29}}, "change_from_the_perfect_film_eV": {"edge": {"r²SCAN, whole hole": 2.07, "r²SCAN, half a hole": 2.36, "LAK, whole hole": 2.19}, "mean energy": {"r²SCAN, whole hole": 0.73, "r²SCAN, half a hole": 1.19, "LAK, whole hole": 0.78}}, "run_times": ["r²SCAN ground state, with core levels and field gradients, in VASP, 2 runs (150 to 151 atoms): 380 to 440 s each on 16 vCPUs (AMD EPYC, Intel Xeon).", "r²SCAN single point with a core hole, and its absorption at that density, in VASP, 2 runs (150 to 151 atoms): 1,442 to 1,467 s each on 16 vCPUs (AMD EPYC).", "r²SCAN single point with half a core hole, and its absorption at that density, in VASP, 2 runs (150 to 151 atoms): 892 to 2,742 s each on 16 vCPUs (AMD EPYC, Intel Xeon).", "LAK single point with a core hole, and its absorption at that density, in VASP, 2 runs (150 to 151 atoms): 1,138 to 1,462 s each on 16 vCPUs (Intel Xeon).", "LAK ground state, with core levels and field gradients, in VASP, 2 runs (150 to 151 atoms): 424 to 472 s each on 16 vCPUs (AMD EPYC, Intel Xeon)."]}